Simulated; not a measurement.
{"series": "Se atoms through openings in monolayer h-BN", "what_changes": "the opening", "about": "These values are gathered from the members' own records, and the series may have further members that aren't given here. A pair of members is compared in the methods that have both. The methods disagree on it if two put it in opposite orders, each by more than any stated margin, and it's otherwise too close to tell if one is within that margin. Signs are counted likewise. A percentage is null where the mean size is within the margin. Agreement between methods doesn't show that they're right.", "quantities": [{"quantity": "the barrier for one neutral atom to pass through, from where it lands on the upper face (0 where it falls into the opening; a low one can hide a deep trap, as it leaves out the energy to get away), in eV", "methods_and_checks": ["Plane-wave PAW DFT in VASP 6.6.1, on a neutral, free-standing sheet. r²SCAN+rVV10 (in TaS₂ and NbS₂, rev-vdW-DF2) relaxed the minima and paths, which the learned potential PET-MAD-S 1.6 proposed, and the other functionals are single points at its structures. Energies are static, with no zero-point terms. This kind missed its only measured barrier: r²SCAN+rVV10 gives 4.2 eV for H through flat graphene, four times the 1.0 eV that one lab infers for it (Sun et al., arXiv:1912.09220), perhaps of another process. H's binding to graphene is within 3% of a value inferred from its lifetime on graphite, and Si's bond in graphene's vacancy within 4% of its imaged length. Six of seven observed sites or moments are right. The exception is H on h-BN, which is seen on B in a thin film, and here rests unbonded. Nothing is checked for the chalcogenides, or for a barrier at a defect. The search can miss a lower path or minimum. Two random cases that were searched again, harder and from another seed, gave the same within 1 meV, which is too few to say how often. The cell's size is still untested for atoms. The other functionals are at the main one's lattice constant, so part of their spread is strain. In graphene and h-BN, RPBE gains about 0.8 eV for each Å by which the sheet's bonds lengthen in all, which can be most of a low barrier, and rev-vdW-DF2 a third of that. "], "members": [{"member": "a 21.8° tilt boundary of pentagons and heptagons, with B–B bonds", "note": "In r²SCAN+rVV10 the top lies 3.1 eV over the free atom, so a landed atom leaves the sheet more easily than it passes, unless leaving has as high a barrier, which wasn't calculated.", "r²SCAN+rVV10": 5.59, "HSE06+D3(BJ)": 5.64, "rev-vdW-DF2": 5.44, "RPBE+D3(0)": 5.4}, {"member": "a 21.8° tilt boundary of pentagons and heptagons, with N–N bonds", "note": "In r²SCAN+rVV10 the top lies 2.7 eV over the free atom, so a landed atom leaves the sheet more easily than it passes, unless leaving has as high a barrier, which wasn't calculated. ", "r²SCAN+rVV10": 4.07, "HSE06+D3(BJ)": 4.26, "rev-vdW-DF2": 3.84, "RPBE+D3(0)": 3.67}, {"member": "a Stone–Wales defect", "note": "In the atom's deepest minimum the rotated bond has turned back, so the defect is gone, which gains the sheet alone 7.1 eV in r²SCAN+rVV10. So no binding energy is given. In r²SCAN+rVV10 the top lies 0.5 eV over the free atom, so a landed atom leaves the sheet more easily than it passes, unless leaving has as high a barrier, which wasn't calculated. 1 of the proposed minima didn't relax in DFT, and could be lower.", "r²SCAN+rVV10": 3.35, "HSE06+D3(BJ)": 3.1, "rev-vdW-DF2": 3.61, "RPBE+D3(0)": 3.88}, {"member": "no defect", "note": "In r²SCAN+rVV10 the top lies 7.4 eV over the free atom, so a landed atom leaves the sheet more easily than it passes, unless leaving has as high a barrier, which wasn't calculated.", "r²SCAN+rVV10": 7.81, "HSE06+D3(BJ)": 8.1, "rev-vdW-DF2": 7.41, "RPBE+D3(0)": 7.04}, {"member": "a single B vacancy", "note": "In r²SCAN+rVV10 the top lies 2.2 eV under the free atom, so the barrier and any rate are only those of moving between two bound sites, and not of getting free. In r²SCAN+rVV10 the opening holds the atom 5.2 eV more tightly than the perfect sheet's face does, so getting away costs more than passing.", "r²SCAN+rVV10": 3.42, "HSE06+D3(BJ)": 3.39, "rev-vdW-DF2": 3.37, "RPBE+D3(0)": 3.42}, {"member": "a single B vacancy whose 3 rim atoms are replaced by O", "note": "In r²SCAN+rVV10 the top lies 3.1 eV over the free atom, so a landed atom leaves the sheet more easily than it passes, unless leaving has as high a barrier, which wasn't calculated.", "r²SCAN+rVV10": 3.57, "HSE06+D3(BJ)": 3.65, "rev-vdW-DF2": 3.31, "RPBE+D3(0)": 3.23}, {"member": "a single N vacancy", "note": "In r²SCAN+rVV10 the top lies 1.5 eV under the free atom, so the barrier and any rate are only those of moving between two bound sites, and not of getting free. In r²SCAN+rVV10 the opening holds the atom 4.4 eV more tightly than the perfect sheet's face does, so getting away costs more than passing.", "r²SCAN+rVV10": 3.34, "HSE06+D3(BJ)": 3.26, "rev-vdW-DF2": 3.42, "RPBE+D3(0)": 3.58}, {"member": "a divacancy", "note": "In r²SCAN+rVV10 the top lies 5.6 eV under the free atom, so the barrier and any rate are only those of moving between two bound sites, and not of getting free. In r²SCAN+rVV10 the opening holds the atom 5.6 eV more tightly than the perfect sheet's face does, so getting away costs more than passing.", "r²SCAN+rVV10": 0.38, "HSE06+D3(BJ)": 0.37, "rev-vdW-DF2": 0.45, "RPBE+D3(0)": 0.49}, {"member": "a four-atom hole (one B and its three neighbours)", "note": "In r²SCAN+rVV10 the top lies 3.4 eV under the free atom, so the barrier and any rate are only those of moving between two bound sites, and not of getting free. In r²SCAN+rVV10 the opening holds the atom 3.9 eV more tightly than the perfect sheet's face does, so getting away costs more than passing. At the top the sheet's bonds are 0.38 Å shorter in all than at the landing. By a fit across our cases, that alone raises RPBE+D3(0)'s value by about 0.3 eV, as the sheet isn't at its own lattice constant, so the spread here isn't that of the fully relaxed methods.", "r²SCAN+rVV10": 1.02, "HSE06+D3(BJ)": 0.87, "rev-vdW-DF2": 1.12, "RPBE+D3(0)": 1.35}, {"member": "a four-atom hole (one N and its three neighbours)", "note": "In r²SCAN+rVV10 no hump of the path rises 0.02 eV over its highest minimum, so that minimum is given as its top. In r²SCAN+rVV10 the top lies 6.0 eV under the free atom, so the barrier and any rate are only those of moving between two bound sites, and not of getting free. In r²SCAN+rVV10 the opening holds the atom 5.6 eV more tightly than the perfect sheet's face does, so getting away costs more than passing.", "r²SCAN+rVV10": 0.0, "HSE06+D3(BJ)": 0.0, "rev-vdW-DF2": 0.0, "RPBE+D3(0)": 0.0}, {"member": "a four-atom hole (one N and its three neighbours) whose 6 rim atoms are replaced by O", "note": "In r²SCAN+rVV10 the top lies 1.1 eV over the free atom, so a landed atom leaves the sheet more easily than it passes, unless leaving has as high a barrier, which wasn't calculated.", "r²SCAN+rVV10": 1.32, "HSE06+D3(BJ)": 1.41, "rev-vdW-DF2": 1.3, "RPBE+D3(0)": 1.71}, {"member": "a four-atom hole (one N and its three neighbours) whose 6 rim atoms each carry one H", "note": "In r²SCAN+rVV10 the top lies 0.9 eV over the free atom, so a landed atom leaves the sheet more easily than it passes, unless leaving has as high a barrier, which wasn't calculated. At the top the sheet's bonds are 0.44 Å longer in all than at the landing. By a fit across our cases, that alone lowers RPBE+D3(0)'s value by about 0.4 eV, as the sheet isn't at its own lattice constant, so the spread here isn't that of the fully relaxed methods.", "r²SCAN+rVV10": 1.62, "HSE06+D3(BJ)": 1.69, "rev-vdW-DF2": 1.5, "RPBE+D3(0)": 1.47}, {"member": "a six-atom hole (one ring)", "note": "From above the atom relaxes as far as it does from below, so no barrier was found on the way in. What holds it back is the depth of its minimum. In r²SCAN+rVV10 the opening holds the atom 5.1 eV more tightly than the perfect sheet's face does, so getting away costs more than passing.", "r²SCAN+rVV10": 0.0}, {"member": "a six-atom hole (one ring) whose 6 rim atoms each carry one H", "note": "There is no barrier to give, as no path gave a reliable top. The roughly relaxed images of a path with no reliable top rise to about 0.9 eV over the upper landing, in r²SCAN+rVV10 on the quicker settings, though they may have skipped a higher point, or lie over a lower way."}], "agreement": {"margin": 0.1, "all methods": {"on_each_member's_sign": {"agree": 11, "disagree": 0, "too_close_to_tell": 1}, "on_each_pair's_order": {"agree": 57, "disagree": 8, "too_close_to_tell": 1}}, "HSE06+D3(BJ) against r²SCAN+rVV10": {"on_each_member's_sign": {"agree": 11, "disagree": 0, "too_close_to_tell": 1}, "on_each_pair's_order": {"agree": 63, "disagree": 0, "too_close_to_tell": 3}, "mean_difference": 0.0208, "mean_absolute_difference_as_percent_of_the_mean_size": 3.6, "mean_absolute_difference_in_changes_between_members_as_percent_of_their_mean_size": 6.5}, "rev-vdW-DF2 against r²SCAN+rVV10": {"on_each_member's_sign": {"agree": 11, "disagree": 0, "too_close_to_tell": 1}, "on_each_pair's_order": {"agree": 60, "disagree": 2, "too_close_to_tell": 4}, "mean_difference": -0.06, "mean_absolute_difference_as_percent_of_the_mean_size": 4.9, "mean_absolute_difference_in_changes_between_members_as_percent_of_their_mean_size": 8.3}, "RPBE+D3(0) against r²SCAN+rVV10": {"on_each_member's_sign": {"agree": 11, "disagree": 0, "too_close_to_tell": 1}, "on_each_pair's_order": {"agree": 57, "disagree": 5, "too_close_to_tell": 4}, "mean_difference": -0.0208, "mean_absolute_difference_as_percent_of_the_mean_size": 9.7, "mean_absolute_difference_in_changes_between_members_as_percent_of_their_mean_size": 17.0}}}, {"quantity": "the atom's binding energy in the deepest minimum that was found at the opening with the sheet's atoms in their places, from the free atom (positive where it binds), in eV", "methods_and_checks": ["Plane-wave PAW DFT in VASP 6.6.1, on a neutral, free-standing sheet. r²SCAN+rVV10 (in TaS₂ and NbS₂, rev-vdW-DF2) relaxed the minima and paths, which the learned potential PET-MAD-S 1.6 proposed, and the other functionals are single points at its structures. Energies are static, with no zero-point terms. This kind missed its only measured barrier: r²SCAN+rVV10 gives 4.2 eV for H through flat graphene, four times the 1.0 eV that one lab infers for it (Sun et al., arXiv:1912.09220), perhaps of another process. H's binding to graphene is within 3% of a value inferred from its lifetime on graphite, and Si's bond in graphene's vacancy within 4% of its imaged length. Six of seven observed sites or moments are right. The exception is H on h-BN, which is seen on B in a thin film, and here rests unbonded. Nothing is checked for the chalcogenides, or for a barrier at a defect. The search can miss a lower path or minimum. Two random cases that were searched again, harder and from another seed, gave the same within 1 meV, which is too few to say how often. The cell's size is still untested for atoms. The other functionals are at the main one's lattice constant, so part of their spread is strain. In graphene and h-BN, RPBE gains about 0.8 eV for each Å by which the sheet's bonds lengthen in all, which can be most of a low barrier, and rev-vdW-DF2 a third of that. "], "members": [{"member": "a 21.8° tilt boundary of pentagons and heptagons, with B–B bonds", "r²SCAN+rVV10": 2.52, "HSE06+D3(BJ)": 2.45, "rev-vdW-DF2": 2.58, "RPBE+D3(0)": 2.47}, {"member": "a 21.8° tilt boundary of pentagons and heptagons, with N–N bonds", "r²SCAN+rVV10": 1.38, "HSE06+D3(BJ)": 1.24, "rev-vdW-DF2": 1.58, "RPBE+D3(0)": 1.46}, {"member": "no defect", "r²SCAN+rVV10": 0.45, "HSE06+D3(BJ)": 0.48, "rev-vdW-DF2": 0.67, "RPBE+D3(0)": 0.41}, {"member": "a single B vacancy", "r²SCAN+rVV10": 5.63, "HSE06+D3(BJ)": 5.93, "rev-vdW-DF2": 5.98, "RPBE+D3(0)": 5.43}, {"member": "a single B vacancy whose 3 rim atoms are replaced by O", "r²SCAN+rVV10": 0.49, "HSE06+D3(BJ)": 0.52, "rev-vdW-DF2": 0.7, "RPBE+D3(0)": 0.42}, {"member": "a single N vacancy", "r²SCAN+rVV10": 4.88, "HSE06+D3(BJ)": 5.03, "rev-vdW-DF2": 4.8, "RPBE+D3(0)": 4.45}, {"member": "a divacancy", "r²SCAN+rVV10": 6.02, "HSE06+D3(BJ)": 6.18, "rev-vdW-DF2": 5.67, "RPBE+D3(0)": 5.17}, {"member": "a four-atom hole (one B and its three neighbours)", "r²SCAN+rVV10": 4.39, "HSE06+D3(BJ)": 4.44, "rev-vdW-DF2": 4.19, "RPBE+D3(0)": 3.86}, {"member": "a four-atom hole (one N and its three neighbours)", "r²SCAN+rVV10": 6.05, "HSE06+D3(BJ)": 6.06, "rev-vdW-DF2": 5.06, "RPBE+D3(0)": 4.42}, {"member": "a four-atom hole (one N and its three neighbours) whose 6 rim atoms are replaced by O", "note": "In r²SCAN+rVV10 a minimum away from the opening lies 0.21 eV deeper.", "r²SCAN+rVV10": 0.26, "HSE06+D3(BJ)": 0.25, "rev-vdW-DF2": 0.27, "RPBE+D3(0)": 0.22}, {"member": "a four-atom hole (one N and its three neighbours) whose 6 rim atoms each carry one H", "r²SCAN+rVV10": 0.72, "HSE06+D3(BJ)": 0.74, "rev-vdW-DF2": 0.92, "RPBE+D3(0)": 0.68}, {"member": "a six-atom hole (one ring)", "r²SCAN+rVV10": 5.53, "HSE06+D3(BJ)": 5.58, "rev-vdW-DF2": 5.67, "RPBE+D3(0)": 5.34}, {"member": "a six-atom hole (one ring) whose 6 rim atoms each carry one H", "note": "In r²SCAN+rVV10 a minimum with an atom of the sheet out of its place lies 1.83 eV deeper.", "r²SCAN+rVV10": 0.68, "HSE06+D3(BJ)": 0.7, "rev-vdW-DF2": 0.89, "RPBE+D3(0)": 0.65}], "agreement": {"margin": 0.1, "all methods": {"on_each_member's_sign": {"agree": 13, "disagree": 0}, "on_each_pair's_order": {"agree": 69, "disagree": 4, "too_close_to_tell": 5}}, "HSE06+D3(BJ) against r²SCAN+rVV10": {"on_each_member's_sign": {"agree": 13, "disagree": 0}, "on_each_pair's_order": {"agree": 74, "disagree": 0, "too_close_to_tell": 4}, "mean_difference": 0.0462, "mean_absolute_difference_as_percent_of_the_mean_size": 2.7, "mean_absolute_difference_in_changes_between_members_as_percent_of_their_mean_size": 4.2}, "rev-vdW-DF2 against r²SCAN+rVV10": {"on_each_member's_sign": {"agree": 13, "disagree": 0}, "on_each_pair's_order": {"agree": 70, "disagree": 3, "too_close_to_tell": 5}, "mean_difference": -0.00154, "mean_absolute_difference_as_percent_of_the_mean_size": 8.3, "mean_absolute_difference_in_changes_between_members_as_percent_of_their_mean_size": 12.8}, "RPBE+D3(0) against r²SCAN+rVV10": {"on_each_member's_sign": {"agree": 13, "disagree": 0}, "on_each_pair's_order": {"agree": 69, "disagree": 4, "too_close_to_tell": 5}, "mean_difference": -0.309, "mean_absolute_difference_as_percent_of_the_mean_size": 10.7, "mean_absolute_difference_in_changes_between_members_as_percent_of_their_mean_size": 16.5}}}]}